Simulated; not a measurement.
{"formula": "CoRh4Zn2Sn", "space_group": "P4/mmm", "property": "orbital make-up of the electronic states", "method": {"name": "r²SCAN, with Löwdin's projections of the states", "program": "our DFT code", "known_error": "In our tests on 61 crystals, our DFT code and VASP agreed within 0.05 eV on a centre and 1 point on a share nine times in ten, but another choice of orbitals often changes a share by 10 to 60% of itself, and typically moves a centre by 0.1 eV, or by 0.3 for an early metal's d and 0.7 for a metal's p."}, "notes": ["Our DFT code projects the states on free atoms' orbitals, made orthogonal by Löwdin's method, and our own script averages over energy, so counts and shares are approximate.", "A shell's centre is the mean energy of the middle 80% of its filled states, over all its element's atoms, and its marks are the means around their 10% and 90% points. Its count includes its share of the bonds, so a formally empty shell has one too.", "In our tests against measurement (in arXiv:1505.05245 and arXiv:2007.11150), r²SCAN put the d states of Zn and Cd 1.6 to 3.2 eV too high.", "Energies are from the Fermi level, and states are counted down to −12 eV, or −17 for Zn 3d, Sn 5s and Sn 5p. A shell may have gaps between its marks, so its centre is a mean and needn't be a level. Weight in a distant band can pull a mark far out, and the centre too.", "Densities of states are of both spins, and are converged to about 5%, except beside narrow peaks and in dips. Those at the Fermi level are averaged over about 0.1 eV, so beside a steep edge they take in its tail.", "The rest of the states lies in shells that aren't named, such as most elements' outer s, or in no orbital, as between the atoms. Most metals' empty p shells aren't projected on, so their neighbours' counts and shares take in part of that weight.", "These states are calculated without spin–orbit coupling, which would split Sn 5p.", "The remaining notes are on the crystal's structure and ground state.", "r²SCAN puts the magnetic metals Cr, Fe and Co too low in energy beside many of their compounds, so one that has been made can seem unstable, most of all where that element is among its competing phases.", "r²SCAN can give a metal moments that are too large, or that the real one lacks, and can choose the wrong order."], "values": {"filled_shells": {"Co 3d": {"electrons_per_atom": 7.5, "centre_eV": -2.99, "lower_mark_eV": -4.7, "upper_mark_eV": -0.6}, "Rh 4d": {"electrons_per_atom": 8.6, "centre_eV": -2.5, "lower_mark_eV": -5.0, "upper_mark_eV": -0.9}, "Zn 3d": {"electrons_per_atom": 10.0, "centre_eV": -7.16, "lower_mark_eV": -7.4, "upper_mark_eV": -6.3}, "Sn 5s": {"electrons_per_atom": 1.3, "centre_eV": -8.74, "lower_mark_eV": -10.2, "upper_mark_eV": -3.9}, "Sn 5p": {"electrons_per_atom": 2.8, "centre_eV": -4.52, "lower_mark_eV": -7.2, "upper_mark_eV": -1.6}}, "states_at_the_fermi_level_per_eV_per_atom": 0.27, "mean_states_per_eV_per_atom_in_ranges_from_the_fermi_level": {"−1.5 to 0 eV": 0.97, "−0.3 to 0 eV": 0.44, "0 to 0.3 eV": 0.31, "0 to 1.5 eV": 0.52}, "shares_at_the_fermi_level_percent": {"Rh 4d": 59, "Co 3d": 21, "Sn 5p": 4, "Sn 5s": 1, "Zn 3d": 1, "the rest": 13}, "states_at_the_fermi_level_per_eV_per_atom_of_its_element": {"Co 3d": 0.47, "Rh 4d": 0.32, "Zn 3d": 0.008, "Sn 5s": 0.025, "Sn 5p": 0.096}}, "structure": {"cell": {"a": 4.305, "c": 6.042}, "sites": [["Co", "1a", 0, 0, 0], ["Rh", "4i", 0, 0.5, 0.2421], ["Zn", "1b", 0, 0, 0.5], ["Zn", "1c", 0.5, 0.5, 0], ["Sn", "1d", 0.5, 0.5, 0.5]], "relaxed_in": "r²SCAN", "starting_structure": "a calculated one from the Open Quantum Materials Database"}, "ground_state": {"method": "r²SCAN", "program": "our DFT code", "energy_above_hull_meV_per_atom": 53, "magnetic_order": "ferromagnetic"}, "notes_on_the_results": {"notes": ["Within 1.5 eV of the Fermi level the density of states, per eV and atom and averaged over about 0.1 eV, is highest (1.62) at the lower end of that range. Within 1.5 eV of the Fermi level it is lowest (0.26) at +0.05 eV."]}, "run_times": {"this_property": ["Our DFT code, r²SCAN single point with density of states (8 atoms, 384 k-points, 2,475-point k-mesh for the density of states, spin-polarised): 58 s on 16 vCPUs (Intel Xeon)."]}}